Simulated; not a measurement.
{"formula": "Ba8Bi3PI4", "space_group": "R-3m", "property": "orbital make-up of the electronic states", "method": {"name": "r²SCAN+rVV10, with Löwdin's projections of the states", "program": "our DFT code", "known_error": "In our tests on 61 crystals, our DFT code and VASP agreed within 0.05 eV on a centre and 1 point on a share nine times in ten, but another choice of orbitals often changes a share by 10 to 60% of itself, and typically moves a centre by 0.1 eV, or by 0.3 for an early metal's d and 0.7 for a metal's p."}, "notes": ["Our DFT code projects the states on free atoms' orbitals, made orthogonal by Löwdin's method, and our own script averages over energy, so counts and shares are approximate.", "A shell's centre is the mean energy of the middle 80% of its filled states, over all its element's atoms, and its marks are the means around their 10% and 90% points. Its count includes its share of the bonds, so a formally empty shell has one too.", "Energies are from the valence-band top, and states are counted down to −17 eV. A shell may have gaps between its marks, so its centre is a mean and needn't be a level. Weight in a distant band can pull a mark far out, and the centre too.", "The shares of the highest filled and the lowest empty state are means over any states that are degenerate with them. Those within 0.3 eV can differ, since a flatter band nearby can outweigh that state.", "The rest of the states lies in shells that aren't named, such as most elements' outer s, or in no orbital, as between the atoms. Most metals' empty p shells aren't projected on, so their neighbours' counts and shares take in part of that weight.", "The empty d shell of Ba is projected on for the shares, and not for the counts.", "The d shell of Ba is wide enough to take in part of the neighbours' states, so its weight in the filled states can be too high.", "These states are calculated without spin–orbit coupling, which would split Ba 5p, Bi 6p and I 5p, and could mix or swap the make-up of the band edges.", "The remaining notes are on the crystal's structure and ground state.", "The ground state's two gaps alone don't show whether spin–orbit coupling has inverted the bands.", "Without spin–orbit coupling, the gap in r²SCAN+rVV10 of a compound of Pb, Bi or Po can be far wider than the real one, as it is in PbTe and Bi₂Te₃.", "With spin–orbit coupling a gap in r²SCAN+rVV10 is usually too narrow, unless the bands are inverted, so it needn't be nearer the real one than the gap without."], "values": {"filled_shells": {"Ba 5p": {"electrons_per_atom": 6.0, "centre_eV": -13.45, "lower_mark_eV": -13.7, "upper_mark_eV": -13.2}, "Bi 6s": {"electrons_per_atom": 1.8, "centre_eV": -9.05, "lower_mark_eV": -9.9, "upper_mark_eV": -9.0}, "Bi 6p": {"electrons_per_atom": 5.0, "centre_eV": -0.53, "lower_mark_eV": -1.2, "upper_mark_eV": -0.2}, "P 3p": {"electrons_per_atom": 5.0, "centre_eV": -0.79, "lower_mark_eV": -1.1, "upper_mark_eV": -0.4}, "I 5p": {"electrons_per_atom": 5.7, "centre_eV": -3.93, "lower_mark_eV": -4.3, "upper_mark_eV": -3.4}}, "shares_within_0.3_eV_of_the_valence_band_top_percent": {"Bi 6p": 63, "Ba 5d": 31, "P 3p": 2, "I 5p": 1, "the rest": 3}, "shares_within_0.3_eV_of_the_conduction_band_bottom_percent": {"Ba 5d": 92, "Bi 6p": 1, "I 5p": 1, "the rest": 5}, "shares_of_the_highest_filled_state_percent": {"Bi 6p": 67, "Ba 5d": 27, "I 5p": 3, "the rest": 2}, "shares_of_the_lowest_empty_state_percent": {"Ba 5d": 94, "the rest": 6}}, "structure": {"cell": {"a": 10.02, "c": 24.635}, "sites": [["Ba", "6c", 0, 0, 0.241], ["Ba", "18h", 0.1591, 0.8409, 0.5713], ["Bi", "9d", 0.5, 0, 0.5], ["P", "3b", 0, 0, 0.5], ["I", "3a", 0, 0, 0], ["I", "9e", 0.5, 0, 0]], "relaxed_in": "r²SCAN+rVV10", "starting_structure": "a calculated one from the Alexandria database"}, "ground_state": {"method": "r²SCAN+rVV10", "program": "our DFT code", "energy_above_hull_meV_per_atom": 13, "magnetic_order": "none"}, "notes_on_the_results": {"notes": ["The highest energy at which Ba 5p holds most of the states is −13.04 eV, and the next band begins 3.85 eV above that."]}, "run_times": {"this_property": ["Our DFT code, r²SCAN+rVV10 single point with density of states, 2 runs (16 atoms, 4×4×4 k-mesh, 7×7×7 k-mesh for the density of states): 57 to 86 s each on 16 vCPUs (Intel Xeon).", "Of these, the runs added for the analysis of the shells (methods run: r²SCAN+rVV10) used 23 vCPU-minutes.", "Of these, the runs added for the analysis of the band edges (methods run: r²SCAN+rVV10) used 15 vCPU-minutes.", "A calculation may also rest on runs that weren't added for it."]}}